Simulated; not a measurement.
{"formula": "BaTi8O16", "space_group": "I-4", "property": "a calculation that gave no result", "of": {"calculation": "a slab", "settings": {"faces": 3, "most_electrons": 3000, "hybrid_electrons": 1200, "states": true, "thickness": 12, "hybrid": true}, "face": "(1 1 0)", "cut": "2 of 2"}, "method": {"name": "a slab, for the crystal as relaxed in r²SCAN+U (U = 1.4 eV on Ti)", "program": "dft"}, "notes": ["The remaining notes are on the crystal's structure and ground state.", "r²SCAN+U can choose the wrong magnetic order, or give one to a crystal that really has none.", "A U can give moments to a compound with one d electron that really has none, as it does the metal SrVO₃, and VO₂, whose ions really pair.", "With a U, an order of the d orbitals can distort a crystal far more than it really does."], "caution": "Some of these results are doubtful; see the notes after them.", "structure": {"cell": {"a": 14.339, "c": 5.965}, "sites": [["Ba", "2a", 0, 0, 0], ["Ba", "2c", 0, 0.5, 0.25], ["Ti", "8g", 0.0876, 0.2332, 0.5001], ["Ti", "8g", 0.0906, 0.7361, 0.7551], ["Ti", "8g", 0.0943, 0.2457, 0.0023], ["Ti", "8g", 0.095, 0.7448, 0.2469], ["O", "8g", 0.0207, 0.6773, 0.9963], ["O", "8g", 0.0229, 0.1778, 0.2453], ["O", "8g", 0.0231, 0.6806, 0.5049], ["O", "8g", 0.0249, 0.1781, 0.7543], ["O", "8g", 0.143, 0.313, 0.2532], ["O", "8g", 0.1453, 0.8182, 0.9866], ["O", "8g", 0.1483, 0.3084, 0.7457], ["O", "8g", 0.1492, 0.812, 0.5129]], "relaxed_in": "r²SCAN+U (U = 1.4 eV on Ti)", "starting_structure": "a calculated one from the Alexandria database"}, "ground_state": {"method": "r²SCAN+U", "program": "dft", "energy_above_hull_meV_per_atom": 4, "magnetic_order": "antiferromagnetic", "kind_of_order_is_decided_in_this_method": false}, "notes_on_the_results": {"notes": ["Those differ slightly, which adds to the error of any difference between the runs, and can by itself fail a check.", "The slab of (1 1 0) gave no values. A run needed more time or memory than it was given.", "The remaining notes are on the crystal's structure and ground state.", "The crystal's relaxation began in space group I4_1/a with 50 atoms in the primitive cell, and didn't keep that symmetry.", "Against the structure on which the magnetic orders were first compared, the lowest one's relaxation shifts atoms by up to 0.07 Å."]}, "run_times": {"this_calculation": ["The learned potential PET-OMat, first guess at the structure, which DFT may not use (100 atoms): 13 s on 4 vCPUs (AMD EPYC).", "The learned potential PET-OMat, screening and relaxations of candidate slabs, 5 runs: from 14 s (at most 96 atoms) to 18 min (at most 200 atoms, 8 faces) on 16 vCPUs, summing to 34 min.", "r²SCAN+U single point, 3 runs (spin-polarised): from 18 min (100 atoms, 210 k-points) to 6.1 h (300 atoms, 30 k-points, cell with vacuum) on 32 vCPUs (Intel Xeon), summing to 8.8 h.", "r²SCAN+U single point, 5 runs (spin-polarised): from 3.4 min (100 atoms, 36 k-points) to 17 min (200 atoms, 6 k-points, cell with vacuum) on 16 vCPUs, summing to 41 min.", "r²SCAN+U relaxation in a fixed cell, 2 runs (200 atoms, spin-polarised, cell with vacuum): 45 min (6 k-points, 9 steps) and 47 min (4 k-points, 12 steps) on 32 vCPUs (Intel Xeon).", "r²SCAN+U relaxation in a fixed cell, 2 runs (100 atoms, spin-polarised): 8.4 min (36 k-points, 7 steps) and 32 min (30 k-points, 8 steps) on 16 vCPUs.", "r²SCAN+U single point, out of memory, 4 runs (spin-polarised, cell with vacuum): from 28 s (200 atoms, 36 k-points) to 95 s (300 atoms, 9 k-points) on 32 vCPUs, summing to 3.7 min.", "r²SCAN+U single point (200 atoms, 9 k-points, spin-polarised, cell with vacuum): 76 min on 32 vCPUs (Intel Xeon).", "r²SCAN+U single point, with its SCF unconverged, 2 runs (200 atoms, 9 k-points, spin-polarised, cell with vacuum): 2.8 to 4.9 h each on 32 vCPUs (Intel Xeon).", "r²SCAN+U single point with band energies, 2 runs (100 atoms, bands at 1 k-point, spin-polarised): 83 s (6 k-points) and 3.5 min (18 k-points) on 16 vCPUs (Intel Xeon).", "HSE06 single point with band energies (100 atoms, 6 k-points, bands at 3 k-points, spin-polarised): 8.9 min on 32 vCPUs (AMD EPYC).", "Together these used 657 vCPU-hours."]}}